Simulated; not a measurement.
{"formula": "SrSnSi", "space_group": "C2/m", "property": "electric field gradients and quadrupole couplings", "method": {"name": "r²SCAN", "program": "dft", "known_error": "In our tests on 74 crystals, 83 quadrupole couplings of various elements lay typically 10% from the measured ones, and within 25% four times in five, though small ones can be far off."}, "notes": ["The gradients are for atoms at rest. Vzz is the tensor's principal value of largest size. A coupling is the size of eQVzz/h, for the isotope's tabulated quadrupole moment Q (Stone, IAEA, INDC(NDS)-0833, 2021).", "Spin–orbit coupling is left out, which can move the gradients at and beside Sn. In our tests it moved some heavy elements' by next to nothing, and Bi's in Bi₂Se₃ by over half."], "caution": "Some of these results are doubtful; see the notes after them.", "values": {"sites": {"Sr": {"Vzz_1e21_V_per_m2": -1.7, "asymmetry": 0.25, "Vzz_axis": "at 86° to its shortest bond (to Si)", "isotope": "87Sr", "quadrupole_coupling_size_MHz": 12.5, "highest_NQR_line_MHz": 2.08}, "Sn": {"Vzz_1e21_V_per_m2": -15.2, "asymmetry": 0.08}, "Si": {"Vzz_1e21_V_per_m2": -2.78, "asymmetry": 0.08}}}, "structure": {"cell": {"a": 12.138, "b": 4.201, "c": 6.866, "beta": 97.96}, "sites": [["Sr", "4i", 0.1733, 0, 0.2094], ["Sn", "4i", 0.0947, 0, 0.6646], ["Si", "4i", 0.4299, 0, 0.1062]], "relaxed_in": "r²SCAN", "starting_structure": "a calculated one from the Alexandria database"}, "ground_state": {"method": "r²SCAN", "program": "dft", "energy_above_hull_meV_per_atom": 56, "magnetic_order": "none"}, "notes_on_the_results": {"notes": ["At Sn and Si, a coarser mesh of k-points may change the gradient by up to a quarter, or by 0.04 × 10²¹ V/m² where it is small."]}, "run_times": {"this_property": ["r²SCAN single point with electric field gradients, 2 runs (6 atoms): 9 s (1,120 k-points) and 18 s (2,400 k-points) on 16 vCPUs (AMD EPYC)."]}}